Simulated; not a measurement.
{"formula": "YAgBi2S5", "space_group": "Cmc2_1", "property": "lattice thermal conductivity", "of": {"temperature_K": 300}, "method": {"name": "the phonons' Boltzmann equation with three-phonon, four-phonon and isotope scattering, and wave-like tunnelling between branches, on forces from r²SCAN+rVV10", "program": "The DFT code, phono3py 4.13 and FourPhonon 1.3, with our own scripts for the force constants", "known_error": "In our tests near 300 K, some in PBEsol, crystals that were too anharmonic for this method or had imaginary modes came out at 0.3 to 4 times the measured value."}, "notes": ["The crystal is taken as perfectly ordered, and any mixing of its elements on one kind of site, as in a solid solution, would usually lower the conductivity, and greatly if their masses differ widely.", "An element's sites are numbered in the order in which the structure lists them.", "Wavevectors q are in the reciprocal axes of the conventional cell.", "The vibrations are calculated without spin–orbit coupling, which can shift them with such heavy atoms.", "The remaining notes are on the crystal's structure and ground state.", "The ground state's two gaps alone don't show whether spin–orbit coupling has inverted the bands.", "r²SCAN+rVV10 puts Cu's and Ag's filled d levels too high, so such a compound's gap is typically 0.6 to 1.1 eV too narrow, and can close.", "With spin–orbit coupling a gap in r²SCAN+rVV10 is usually too narrow, unless the bands are inverted, so it needn't be nearer the real one than the gap without."], "caution": "Some of these results are doubtful; see the notes after them.", "values": {"conductivity_W_per_m_K": null}, "structure": {"cell": {"a": 4.001, "b": 17.246, "c": 12.739}, "sites": [["Ag", "4a", 0, 0.0488, 0], ["Y", "4a", 0, 0.2949, 0.4636], ["Bi", "4a", 0, 0.3635, 0.7813], ["Bi", "4a", 0, 0.3932, 0.1983], ["S", "4a", 0, -0.0064, 0.1751], ["S", "4a", 0, 0.1368, 0.4231], ["S", "4a", 0, 0.1953, 0.1046], ["S", "4a", 0, 0.2141, 0.8092], ["S", "4a", 0, 0.4433, 0.3885]], "relaxed_in": "r²SCAN+rVV10", "starting_structure": "a calculated one from the Alexandria database"}, "ground_state": {"method": "r²SCAN+rVV10", "program": "dft", "energy_above_hull_meV_per_atom": 62, "magnetic_order": "none"}, "notes_on_the_results": {"notes": ["The conductivity isn't settled, since at 300 K the calculated widths of its phonons are on average 29.1% of their frequencies, counting none as over 100%, and we trust this perturbation theory only up to 8%. Without four-phonon scattering, whose calculated rates are unsure once they are so high, the mean width would be 18.7%. The fitted force constants give no imaginary phonon.", "Much of the heat would pass by tunnelling between modes, which this method overestimates in a crystal of weakly bound layers, chains or molecules. The solution itself came to 0.34 W/(m K), as a mean over directions. That and the figures below may be far off, and count as no values. In our tests, crystals that were too anharmonic mostly came out at 0.4 to 0.9 times their measured conductivities, but CuI at 4 times. The force constants were fitted to the forces in 78 randomly displaced supercells, with Born charges found by perturbation theory with r²SCAN.", "By direction, the solution came to 0.49 W/(m K) along a, 0.26 along b and 0.28 along c. The lowest isn't settled, since much of it is tunnelling between modes, which this method overestimates across weakly bound layers or chains.", "The heat capacity is 1.59 MJ/(m³ K). In displacements as large as classical thermal motion's, the cubic forces are 22% of the harmonic ones. The strongest bonds set that figure, which says little of a loosely held atom. Over all the modes, most of which carry little heat, the phonons' widths are on average 29.1% of their frequencies, and would be 18.7% without four-phonon scattering. Four-phonon collisions make 29% of the scattering of those that carry the heat.", "Half of the heat is carried by phonons below 76 cm⁻¹, and nine tenths below 233, in a spectrum that reaches 333. Half is carried by free paths of over 0.48 nm, in modes that hold 6.2% of the heat capacity. Half is carried by phonons that are faster than 1.0 km/s, and half by those that live longer than 0.44 ps. These medians follow whichever modes still carry the heat, so more scattering can raise them.", "By frequency, in steps of 50 cm⁻¹ from zero, the shares of the heat are 24, 40, 14, 6, 9 and 5%, with 2% above 300. By branch, counted from the lowest at each wavevector, the first 6 carry 5, 1, 1, 1, 2 and 2%, and the other 48 together 88%.", "These are the 8 modes with the largest shares of the heat on this mesh of 390 wavevectors, each with its number of equivalent wavevectors, its frequency, speed and lifetime, and their joint share: branch 1 at q = (0, 0, 1/5), ×2, 5 cm⁻¹, 0.85 km/s, 27 ps, 1.9%; branch 1 at q = (0, 1/3, 0), ×2, 6 cm⁻¹, 0.84 km/s, 18 ps, 1.7%; branch 26 at q = (4/13, 1/3, 1/5), ×8, 138 cm⁻¹, 2.5 km/s, 0.47 ps, 0.8%; branch 26 at q = (4/13, 2/3, 1/5), ×8, 138 cm⁻¹, 2.5 km/s, 0.43 ps, 0.7%; branch 19 at q = (2/13, 2/3, 2/5), ×8, 98 cm⁻¹, 2.3 km/s, 0.46 ps, 0.7%; branch 1 at q = (0, 1/3, 1/5), ×4, 7 cm⁻¹, 0.59 km/s, 8.6 ps, 0.6%; branch 26 at q = (4/13, 1/3, 0), ×4, 138 cm⁻¹, 2.8 km/s, 0.59 ps, 0.6%; branch 11 at q = (3/13, 1/3, 1/5), ×8, 58 cm⁻¹, 1.4 km/s, 1.0 ps, 0.6%. The modes nearest Γ also stand for the longer waves that the mesh misses, so their shares, and those of the lowest frequencies, depend on the mesh. The four-phonon rates are sampled at random, so the lifetime and share of a mode that is scattered mostly that way can be far off.", "It would be 16% higher without four-phonon scattering, the same with one isotope of each element, and the same by relaxation times, which treat every collision as resisting the flow. Tunnelling between modes gives 78% of it, or 0.27 W/(m K), which is left out of the shares of the heat above. In grains of 100 nm, whose walls scatter every phonon, it is 0.34 W/(m K), or 100% as much. That includes 0.27 W/(m K) of tunnelling, which was calculated again with the walls' scattering added to the modes' widths. Of the heat in those grains, tunnelling aside, half is carried below 76 cm⁻¹ and nine tenths below 233, and the lowest three branches carry 6%. Tunnelling isn't calculated again for the mean values without four-phonon scattering and with one isotope of each element, but is held at 0.27 W/(m K).", "By the fitted force constants, the lowest optical mode at Γ is 11 cm⁻¹, moving the atoms mostly along a, with 78% of its kinetic energy on Bi (71% on Bi1); and the lowest mode of the waves that double the cell, at q = (1/2, 1/2, 0), is 8 cm⁻¹, with 95% of its kinetic energy on Ag. Under 40 cm⁻¹ the fit can be off by tens of cm⁻¹, and can hide a weak instability. A mode can be low because its atoms are heavy, so these shares needn't show which atom is held most loosely.", "At 300 K its phonons are strongly damped. Heat then also shifts their frequencies, which is left out, and can change the value by a third or more.", "Its harmonic spectrum, by frozen waves, leaves it unsettled whether any mode is imaginary. The lowest came out at 5i cm⁻¹ at q = (1/2, 1/2, 0).", "The remaining notes are on the crystal's structure and ground state.", "The crystal's relaxation moved far from the starting structure."]}, "run_times": {"this_property": ["Drawing of randomly displaced supercells: 2 s on 4 vCPUs (AMD EPYC).", "r²SCAN+rVV10 single point, 82 runs: from 10 s (54 atoms, 2×2×2 k-mesh) to 70 s (90 atoms, 12 k-points) on 16 vCPUs, summing to 34 min.", "r²SCAN DFPT permittivity and Born charges with their ground state (18 atoms, 81 k-points, 300-point k-mesh for the density and further k-points of its own for the field's response): 3.4 min on 16 vCPUs (Intel Xeon).", "phono3py and FourPhonon, phonon Boltzmann transport with three-phonon scattering and randomly sampled four-phonon processes, after a fit of force constants to given forces (18 atoms, 390 three-phonon q-points): 4.0 min on 16 vCPUs (AMD EPYC).", "Together these used 11 vCPU-hours."]}}